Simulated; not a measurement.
{"formula": "LiYF4", "space_group": "I4_1/a", "property": "the gap and the moments in a hybrid functional", "method": {"name": "a hybrid functional, starting from the crystal as relaxed in r²SCAN", "program": "dft", "settings": {"hybrid": "r2SCAN0"}, "run_in": "r²SCAN0", "as_run": ["The DFT code calculated the crystal as relaxed in r²SCAN, with no atom moved, in r²SCAN0, which has 25% exact exchange at every range, with the rest of exchange and correlation from r²SCAN."], "in_general": "Bands and any moments are made self-consistent in the hybrid from the ground state's magnetic order, with atoms held and without spin–orbit coupling. The less a crystal screens, the more exact exchange it needs. In our tests against 125 nonmagnetic solids' measured gaps, HSE06 was mostly nearer where PBE0 gave under 5 eV, which averaged 0.5 too wide. PBE0 was nearer above. Beyond 6.5 eV both fell short. The DFT code gives the levels and the moments, and our own scripts find the band edges among them."}, "notes": ["The DFT code calculated the crystal as relaxed in r²SCAN, with no atom moved, in r²SCAN0, which has 25% exact exchange at every range, with the rest of exchange and correlation from r²SCAN."], "values": {"band_gap_by_r²SCAN0_in_eV": 11.58}, "structure": {"origin_choice": 2, "cell": {"a": 5.158, "c": 10.728}, "sites": [["Li", "4a", 0, 0.25, 0.125], ["Y", "4b", 0, 0.25, 0.625], ["F", "16f", 0.1636, 0.0306, 0.7941]], "relaxed_in": "r²SCAN", "starting_structure": "a measured one from the Crystallography Open Database"}, "notes_on_the_results": {"notes": ["Band gap (r²SCAN0): 11.58 eV, direct, at Γ. The valence bands are as high at the zone-boundary point k = (0, 0, 1), to within 0.01 eV. r²SCAN's own gap is 8.92 eV, and its least direct gap is 8.96 eV. Here k is in the reciprocal axes of the conventional cell."]}, "run_times": {"this_calculation": ["r²SCAN0 single point with band energies (12 atoms, 32 k-points, bands at 5 k-points): 16 s on 16 vCPUs (AMD EPYC)."]}}